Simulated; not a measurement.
{"formula": "TlCrSn2Cl8", "space_group": "P-1", "property": "magnetocrystalline anisotropy and orbital moments", "method": {"name": "r²SCAN with spin–orbit coupling, in the projected form, by second variation", "program": "dft", "known_error": "On insulators with first-row d³ or high-spin d⁵ ions in our tests, it missed the measured anisotropy by up to 0.35 meV per magnetic atom. On eight of those in the DFT code, second variation missed by up to 0.13 meV, which was half of that crystal's measured value, and gave the wrong sign for one with a tiny anisotropy. r²SCAN has no unique form for spins that can tilt. On 60 random magnets with small cells, in the DFT code but with older PAW data and coarser k-meshes, the spin–orbit part in its multicollinear form, which we trust less, differed from the projected form's by a median of 21%, and had the other sign for 6. In the projected form, second variation came within 10% of self-consistent runs for 56 of the 58 of those that had both."}, "notes": ["These values belong to the calculated collinear order, which may well not be the real one, and another order would have others.", "With so heavy an element, second variation can be a third off a self-consistent result.", "The anisotropy is for 0 K, and includes the dipolar energy. We haven't tested the orbital moments against measurements.", "The remaining notes are on the crystal's structure and ground state.", "In our tests on five chlorides and bromides, the gap in r²SCAN with a U was up to 1.5 eV too narrow.", "r²SCAN+U+rVV10 can choose the wrong magnetic order, or give one to a crystal that really has none."], "caution": "Some of these results are doubtful; see the notes after them.", "structure": {"cell": {"a": 6.42, "b": 6.462, "c": 8.219, "alpha": 90.03, "beta": 109.39, "gamma": 98.81}, "sites": [["Tl", "1a", 0, 0, 0], ["Cr", "1b", 0, 0, 0.5], ["Sn", "2i", 0.3553, 0.4646, 0.7277], ["Cl", "2i", 0.1008, 0.7152, 0.3851], ["Cl", "2i", 0.2106, 0.2256, 0.3688], ["Cl", "2i", 0.2526, 0.5517, 0.9988], ["Cl", "2i", 0.3244, 0.0405, 0.7559]], "relaxed_in": "r²SCAN+U+rVV10 (U = 1 eV on Cr)", "starting_structure": "a calculated one from the Alexandria database"}, "values": {"anisotropy_constant_MJ_per_m3": 0.018, "anisotropy_energy_meV_per_magnetic_atom": 0.035, "easy_axis": "[−0.69 1 −0.75]", "hard_axis": "[1 0.48 0.02]", "direction_is_clear_of_the_known_error": false, "spin_magnetisation_T": 0.11, "orbital_moments_μB": {"spins along [−0.69 1 −0.75]": {"Cr": -0.016}, "spins along [0.11 0.90 1]": {"Cr": -0.015}}}, "ground_state": {"method": "r²SCAN+U+rVV10", "program": "dft", "energy_above_hull_meV_per_atom": 35, "magnetic_order": "ferromagnetic", "kind_of_order_is_decided_in_this_method": false}, "notes_on_the_results": {"notes": ["Spin–orbit coupling is added to the collinear state by second variation. In r²SCAN the spin moments within atomic spheres are Cr 2.67 μB. This calculation leaves out the U, so its moments and gap differ from the ground state's. Without spin–orbit coupling, and on a rough k-mesh, the gap is about 2.1 eV.", "The easiest direction comes out as [−0.69 1 −0.75]. Spins along [0.11 0.90 1] cost 0.0349 meV per magnetic atom more, and along [1 0.48 0.02], the hardest, 0.0361. The barrier between the first two is K = 0.0176 MJ/m³, to within about 0.0001 from the k-points and their smearing. K is less than semilocal functionals usually miss by in an insulator, so which direction is easier isn't settled.", "In meV per magnetic atom, the energy along [0.11 0.90 1] less that along [−0.69 1 −0.75] is made of +0.0342 from spin–orbit coupling in second variation and +0.0007 from the dipolar fields between the atoms (without a sample's shape). Half the change in each element's spin–orbit energy is Tl +0.0063, Cr +0.0313, Sn −0.0040, Cl +0.0010. That splits what two elements cause together equally between them, and would add up to the first part if second order were exact.", "Orbital moments are means over a site's atoms, projected on orthogonalised (Löwdin) atomic orbitals, in second variation, and positive where parallel to the atom's spin.", "The anisotropy field 2|K|/M would be 0.40 T and the hardness 1.35, but no field, magnetic hardness or energy product is given as a value, since K's sign isn't settled.", "The dipolar part is summed over the spin density of the run without spin–orbit coupling. It leaves out each atom's field on itself, taking an atom to be all the points that lie nearest to it. With touching spheres as the atoms, it would be +0.0020 meV per magnetic atom, in place of +0.0007.", "In its projected form, r²SCAN sees the spin density only along the direction that is being tested, so a tilt of the spins away from that direction has no exchange field.", "The finest k-mesh has 288 points, with a smearing of 0.05 eV. The directions are compared by their free energies at that smearing. The PAW data and the cutoff, of 528 eV, are the defaults of the DFT code.", "The remaining notes are on the crystal's structure and ground state.", "The crystal's relaxation moved far from the starting structure.", "The magnetic order is undecided, since the lowest states are too close to rank with confidence.", "The gap depends on the order: in r²SCAN+U+rVV10 and on the same k-points, another state, with opposed spins and no net moment, has a gap that is 0.08 eV wider."]}, "run_times": {"this_property": ["r²SCAN single point (12 atoms, 36 k-points, spin-polarised): 19 s on 4 vCPUs (Intel Xeon).", "NumPy and SciPy, dipolar sum over the spin density: 10 s on 4 vCPUs (Intel Xeon).", "r²SCAN single point with force-theorem magnetic anisotropy, continued from the converged state (12 atoms, 36 k-points, 288-point k-mesh for the non-self-consistent bands, spin-polarised): 3.2 min on 4 vCPUs (Intel Xeon).", "Together these used 15 vCPU-minutes."]}}